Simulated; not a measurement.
{"formula": "Ru2Si3", "space_group": "Pbcn", "property": "cell", "units": {"volume": "Å³ per atom", "a": "Å", "b": "Å", "c": "Å"}, "notes": ["A calculated cell leaves out zero-point and thermal expansion, unless its method names them.", "The starting structure is a calculated one from the Materials Project, with 40 atoms in the primitive cell.", "A method without structure_from relaxed the crystal itself. Its time sums all of its runs on this crystal, with any search of magnetic orders. A method with structure_from starts from that ground state, whose runs its time leaves out, and so does one with relaxed_again_from, which then relaxes the crystal by its own method. Runs on elements and free atoms, which many crystals share, are mostly left out too. Machines differ, so like runs' times can differ severalfold. K-points are counted before symmetry."], "calculated": {"learned potentials": [{"method": "MACE-MPA-0 (a learned potential that was trained on PBE), at its own relaxed structure and not DFT's", "program": "UPET 0.3.1; MACE 0.3.16; ASE 3.30", "calculation": "a look by learned potentials", "values": {"volume": 13.89}, "vCPU_hours": 0.43, "longest_run": "The learned potentials MACE-MPA-0, PET-MAD, PET-OMat and PET-OMATPES, relaxation in each (40 atoms): 68 s on 4 vCPUs (AMD EPYC)", "time_is_shared_with": ["PET-MAD", "PET-OMATPES", "PET-OMat"]}, {"method": "PET-MAD (a learned potential that was trained on r²SCAN), at its own relaxed structure and not DFT's", "program": "UPET 0.3.1; MACE 0.3.16; ASE 3.30", "calculation": "a look by learned potentials", "values": {"volume": 13.75}, "vCPU_hours": 0.43, "longest_run": "The learned potentials MACE-MPA-0, PET-MAD, PET-OMat and PET-OMATPES, relaxation in each (40 atoms): 68 s on 4 vCPUs (AMD EPYC)", "time_is_shared_with": ["PET-OMATPES", "PET-OMat", "MACE-MPA-0"]}, {"method": "PET-OMat (a learned potential that was trained on PBE), at its own relaxed structure and not DFT's", "program": "UPET 0.3.1; MACE 0.3.16; ASE 3.30", "calculation": "a look by learned potentials", "values": {"volume": 13.98}, "vCPU_hours": 0.43, "longest_run": "The learned potentials MACE-MPA-0, PET-MAD, PET-OMat and PET-OMATPES, relaxation in each (40 atoms): 68 s on 4 vCPUs (AMD EPYC)", "time_is_shared_with": ["PET-MAD", "PET-OMATPES", "MACE-MPA-0"]}, {"method": "PET-OMATPES (a learned potential that was trained on r²SCAN), at its own relaxed structure and not DFT's", "program": "UPET 0.3.1; MACE 0.3.16; ASE 3.30", "calculation": "a look by learned potentials", "values": {"volume": 13.82}, "vCPU_hours": 0.43, "longest_run": "The learned potentials MACE-MPA-0, PET-MAD, PET-OMat and PET-OMATPES, relaxation in each (40 atoms): 68 s on 4 vCPUs (AMD EPYC)", "time_is_shared_with": ["PET-MAD", "PET-OMat", "MACE-MPA-0"]}], "the local density approximation": [{"method": "LDA", "program": "our DFT code", "values": {"volume": 13.37, "a": 10.965, "b": 8.885, "c": 5.488}, "vCPU_hours": 0.68, "longest_run": "Our DFT code, LDA single point (40 atoms, 24 k-points, spin-polarised): 2.5 min on 4 vCPUs (Intel Xeon)"}], "GGAs": [{"method": "AM05", "program": "VASP 6.6.1", "values": {"volume": 13.5, "a": 10.988, "b": 8.928, "c": 5.504}}, {"method": "BLYP", "program": "our DFT code", "values": {"volume": 14.64, "a": 11.353, "b": 9.106, "c": 5.665}, "vCPU_hours": 0.82, "longest_run": "Our DFT code, BLYP single point (40 atoms, 16 k-points, spin-polarised): 2.5 min on 4 vCPUs (Intel Xeon)"}, {"method": "PBE", "program": "VASP 6.6.1", "values": {"volume": 13.95, "a": 11.129, "b": 9.004, "c": 5.568}}, {"method": "PBE", "program": "our DFT code", "values": {"volume": 13.95, "a": 11.13, "b": 9.003, "c": 5.567}, "vCPU_hours": 0.73, "longest_run": "Our DFT code, PBE single point (40 atoms, 16 k-points, spin-polarised): 2.1 min on 4 vCPUs (Intel Xeon)"}, {"method": "PBEsol", "program": "our DFT code", "values": {"volume": 13.59, "a": 11.022, "b": 8.938, "c": 5.517}, "vCPU_hours": 0.55, "longest_run": "Our DFT code, PBEsol single point (40 atoms, 16 k-points, spin-polarised): 2.5 min on 4 vCPUs (Intel Xeon)"}, {"method": "PBEsol", "program": "VASP 6.6.1", "values": {"volume": 13.6, "a": 11.026, "b": 8.94, "c": 5.519}}, {"method": "revPBE", "program": "our DFT code", "values": {"volume": 14.08, "a": 11.168, "b": 9.032, "c": 5.585}, "vCPU_hours": 0.7, "longest_run": "Our DFT code, revPBE single point (40 atoms, 16 k-points, spin-polarised): 2.5 min on 4 vCPUs (Intel Xeon)"}, {"method": "RPBE", "program": "our DFT code", "values": {"volume": 14.14, "a": 11.182, "b": 9.042, "c": 5.592}, "vCPU_hours": 0.61, "longest_run": "Our DFT code, RPBE single point (40 atoms, 16 k-points, spin-polarised): 2.1 min on 4 vCPUs (Intel Xeon)"}], "GGAs with dispersion forces": [{"method": "BEEF-vdW", "program": "VASP 6.6.1", "values": {"volume": 13.96, "a": 11.128, "b": 9.011, "c": 5.568}}, {"method": "optB86b-vdW", "program": "VASP 6.6.1", "values": {"volume": 13.86, "a": 11.103, "b": 8.985, "c": 5.556}}, {"method": "optB88-vdW", "program": "VASP 6.6.1", "values": {"volume": 14.1, "a": 11.184, "b": 9.02, "c": 5.592}}, {"method": "PBE+D3", "program": "our DFT code", "values": {"volume": 13.54, "a": 11.003, "b": 8.934, "c": 5.511}, "vCPU_hours": 0.62, "longest_run": "Our DFT code, PBE+D3 single point (40 atoms, 16 k-points, spin-polarised): 2.0 min on 4 vCPUs (Intel Xeon)"}, {"method": "rev-vdW-DF2", "program": "VASP 6.6.1", "values": {"volume": 13.87, "a": 11.109, "b": 8.987, "c": 5.559}}, {"method": "revPBE+D3", "program": "our DFT code", "values": {"volume": 13.31, "a": 10.919, "b": 8.899, "c": 5.478}, "vCPU_hours": 0.62, "longest_run": "Our DFT code, revPBE+D3 single point (40 atoms, 16 k-points, spin-polarised): 2.5 min on 4 vCPUs (Intel Xeon)"}, {"method": "rVV10", "program": "VASP 6.6.1", "values": {"volume": 14.28, "a": 11.227, "b": 9.068, "c": 5.61}}, {"method": "vdW-DF-cx", "program": "VASP 6.6.1", "values": {"volume": 13.73, "a": 11.063, "b": 8.964, "c": 5.536}}, {"method": "vdW-DF2", "program": "VASP 6.6.1", "values": {"volume": 15.01, "a": 11.452, "b": 9.182, "c": 5.711}}, {"method": "vdW-DF3-opt2", "program": "VASP 6.6.1", "values": {"volume": 13.84, "a": 11.099, "b": 8.98, "c": 5.554}}], "meta-GGAs": [{"method": "LAK", "program": "VASP 6.6.1", "values": {"volume": 13.91, "a": 11.135, "b": 8.982, "c": 5.563}}, {"method": "MS2", "program": "VASP 6.6.1", "values": {"volume": 13.64, "a": 11.024, "b": 8.963, "c": 5.521}}, {"method": "OFR2", "program": "VASP 6.6.1", "values": {"volume": 13.69, "a": 11.072, "b": 8.942, "c": 5.531}}, {"method": "revTPSS", "program": "VASP 6.6.1", "values": {"volume": 13.56, "a": 10.995, "b": 8.955, "c": 5.509}}, {"method": "r²SCAN", "program": "our DFT code", "values": {"volume": 13.72, "a": 11.084, "b": 8.946, "c": 5.536}, "vCPU_hours": 0.52, "longest_run": "Our DFT code, r²SCAN single point with band energies (40 atoms, 54 k-points, bands at 69 k-points): 42 s on 16 vCPUs (AMD EPYC)"}, {"method": "r²SCAN", "program": "VASP 6.6.1", "values": {"volume": 13.72, "a": 11.082, "b": 8.946, "c": 5.537}}, {"method": "r²SCAN+D3", "program": "our DFT code", "values": {"volume": 13.54, "a": 11.028, "b": 8.913, "c": 5.512}, "vCPU_hours": 0.78, "longest_run": "Our DFT code, r²SCAN+D3 single point (40 atoms, 16 k-points, spin-polarised): 2.7 min on 4 vCPUs (Intel Xeon)"}, {"method": "r²SCAN+D4", "program": "our DFT code", "values": {"volume": 13.61, "a": 11.05, "b": 8.926, "c": 5.521}, "vCPU_hours": 0.64, "longest_run": "Our DFT code, r²SCAN+D4 single point (40 atoms, 16 k-points, spin-polarised): 3.1 min on 4 vCPUs (Intel Xeon)"}, {"method": "r²SCAN+rVV10", "program": "our DFT code", "values": {"volume": 13.65, "a": 11.06, "b": 8.935, "c": 5.526}, "vCPU_hours": 0.56, "H100_GPU_hours": 0.001, "longest_run": "Our DFT code, r²SCAN+rVV10 single point (40 atoms, 96 k-points): 2.0 min on 4 vCPUs (Intel Xeon Platinum 8175M)"}, {"method": "r²SCAN-L", "program": "VASP 6.6.1", "values": {"volume": 13.91, "a": 11.136, "b": 8.985, "c": 5.563}}, {"method": "SCAN", "program": "VASP 6.6.1", "values": {"volume": 13.54, "a": 11.026, "b": 8.905, "c": 5.517}}], "hybrid functionals": [{"method": "B3LYP", "program": "our DFT code", "values": {"volume": 14.08, "a": 11.197, "b": 8.994, "c": 5.593}, "vCPU_hours": 6.4, "longest_run": "Our DFT code, B3LYP single point (40 atoms, 18 k-points, spin-polarised): 3.6 min on 32 vCPUs (AMD EPYC)"}, {"method": "HSE06", "program": "our DFT code", "values": {"volume": 13.5, "a": 11.012, "b": 8.904, "c": 5.51}, "vCPU_hours": 6.5, "longest_run": "Our DFT code, HSE06 single point (40 atoms, 18 k-points, spin-polarised): 6.3 min on 32 vCPUs (AMD EPYC)"}, {"method": "HSE06", "program": "VASP 6.6.1", "values": {"volume": 13.47, "a": 10.998, "b": 8.9, "c": 5.505}}, {"method": "HSE06+D3", "program": "our DFT code", "values": {"volume": 13.05, "a": 10.868, "b": 8.823, "c": 5.446}, "vCPU_hours": 5.5, "H100_GPU_hours": 0.001, "longest_run": "Our DFT code, HSE06+D3 single point (40 atoms, 18 k-points, spin-polarised): 4.1 min on 32 vCPUs (AMD EPYC)"}, {"method": "HSEsol", "program": "our DFT code", "values": {"volume": 13.3, "a": 10.951, "b": 8.864, "c": 5.48}, "vCPU_hours": 15, "longest_run": "Our DFT code, HSEsol relaxation (40 atoms, 18 k-points, 7 steps): 25 min on 16 vCPUs (AMD EPYC)"}, {"method": "PBE0", "program": "our DFT code", "values": {"volume": 13.5, "a": 11.008, "b": 8.903, "c": 5.508}, "vCPU_hours": 6.8, "longest_run": "Our DFT code, PBE0 relaxation (40 atoms, 18 k-points, 6 steps): 5.9 min on 16 vCPUs (Intel Xeon)"}, {"method": "r²SCAN0", "program": "our DFT code", "values": {"volume": 13.37, "a": 10.98, "b": 8.867, "c": 5.491}, "vCPU_hours": 6.3, "longest_run": "Our DFT code, r²SCAN0 single point (40 atoms, 18 k-points, spin-polarised): 4.7 min on 32 vCPUs (AMD EPYC)"}, {"method": "r²SCANh", "program": "our DFT code", "values": {"volume": 13.57, "a": 11.042, "b": 8.913, "c": 5.517}, "vCPU_hours": 5.5, "longest_run": "Our DFT code, r²SCANh single point (40 atoms, 18 k-points, spin-polarised): 4.0 min on 32 vCPUs (AMD EPYC)"}]}, "without_a_value": [{"methods": ["r²SCAN in ABINIT"], "why": "It gave no result. Our own script stopped ABINIT's run of band energies, because its log had been silent for 30 minutes. But ABINIT logs only the first k-point of such a run, so it was probably still working. That is listed as an error, though the stop was ours."}]}